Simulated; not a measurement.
{"formula": "W2Ru5Ir", "space_group": "I4/mmm", "property": "Mössbauer parameters", "of": {"nucleus": "193Ir"}, "method": {"name": "r²SCAN", "program": "dft", "known_error": "These runs use's own PAW data, which differ from the ground state's."}, "notes": ["Spin–orbit coupling is left out, which can move the gradients at and beside W and Ir. In our tests it moved some heavy elements' by next to nothing, and Bi's in Bi₂Se₃ by over half."], "caution": "Some of these results are doubtful; see the notes after them.", "structure": {"cell": {"a": 5.431, "c": 7.667}, "sites": [["W", "4c", 0, 0.5, 0], ["Ru", "2a", 0, 0, 0], ["Ru", "8f", 0.25, 0.25, 0.25], ["Ir", "2b", 0, 0, 0.5]], "relaxed_in": "r²SCAN", "starting_structure": "a calculated one from the Alexandria database"}, "values": {"sites": {"Ir": {"isomer_shift_mm_per_s": 1.18, "quadrupole_splitting_mm_per_s": 0.11}}}, "ground_state": {"method": "r²SCAN", "program": "dft", "energy_above_hull_meV_per_atom": 50, "magnetic_order": "none"}, "notes_on_the_results": {"notes": ["The parameters are for atoms at rest. Velocities are for the γ ray of 73 keV. The splitting has the sign of eQVzz, for the ground level's tabulated quadrupole moment Q of +751 mb (Stone, IAEA, INDC(NDS)-0833, 2021).", "At Ir, a coarser mesh of k-points changes the quadrupole splitting by 0.05 mm/s.", "So its gradient, in 10²¹ V/m², isn't given as a value: Vzz = +0.72 along c and η = 0.", "By Löwdin's projections in the DFT code, Ir's d orbitals hold 7.83 electrons, and dxy + dx²−y² − (dxz + dyz)/2 − dz² is 0.00, with z along the axis of Vzz. These counts move charge from anions to cations, so they compare only between sites with like neighbours, and to about 0.03 electron. A positive imbalance makes Vzz more positive, but uneven p orbitals, which aren't counted, often outweigh it.", "The isomer shift is against Ir metal, from the density at the nucleus by a straight line that is fitted to the measured shifts of 7 sites. So few sites make the known error itself unsure, and five of them are complex ions, which we calculated in salts of our own choice.", "The remaining notes are on the crystal's structure and ground state.", "Another structure of this formula, one from OQMD in space group Amm2, lies 50 meV per atom below the crystal."]}, "run_times": {"this_property": ["r²SCAN single point with electric field gradients (8 atoms, 15×15×15 k-mesh): 69 s on 4 vCPUs (Intel Xeon).", "r²SCAN single point with electric field gradients on a coarser k-mesh as a check (8 atoms, 12×12×12 k-mesh): 34 s on 4 vCPUs (Intel Xeon).", "r²SCAN single point (8 atoms, 9×9×9 k-mesh): 22 s on 4 vCPUs (Intel Xeon).", "Together these used 8.3 vCPU-minutes."]}}